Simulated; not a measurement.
{"material": "P2₁/m MoTe₂(001) on P6₃/mmc C(0001)", "family": "joints between two conductors", "design": {"substrate": "C P6_3/mmc", "film": "MoTe2 P2_1/m", "fit": 1}, "method": "One abrupt interface between two stoichiometric slabs in vacuum, at 0 K, with the film strained to the substrate. Indices are on the axes of each space group's standard setting. Each crystal was relaxed beforehand in r²SCAN+rVV10 in VASP. The learned potential PET-MAD ranked its faces and endings, and with D3 chose the arrangement, and but for magnetic metals and some other magnets set the film's thinning and inner displacements and each slab's far face, which DFT holds as they are. r²SCAN+rVV10 in our DFT code (PAW, 480 eV, dipole correction) relaxed up to 6 Å on each side of the interface, and the same atoms of each slab alone, for up to three pairs of endings. The values are those of the pair with the highest work of separation less the cost of its two cuts, which is the potential's less what the bare slabs gain in DFT.", "check_against_measurements": {"summary": "The works were compared with published values for 30 pairs. The 6 pairs of solid elements, whose values rest on estimated surface energies, were 0.27 J/m² off (root mean square), but the 24 of a metal on a carbide, nitride or boride, mostly measured as liquid drops and then raised by 28% (the median by which the solid metals' calculated surface energies exceed their liquids' measured surface tensions), were 1.3 J/m² too high on average, and their differences hardly beat predicting none (1.15 against 1.26 J/m²). The work functions of 41 faces, nearly all of elements, were 0.31 eV off, and 0.11 eV too low on average. Works between other compounds, and the distance, are unchecked. About a fifth of the library was added after this comparison: most of its magnets, ordered alloys and semimetals, every crystal of over 24 atoms, and those with Pr, Nd or a noble gas.", "properties": {"work of separation": {"bar": "missed, with an error in a change of 1.18 J/m², against a bar of 0.45 and 1.44 for predicting no change", "least_change_taken_as_resolved": "1.45 J/m²"}, "contact potential": {"bar": "missed, with an error in a change of 0.41 eV, against a bar of 0.30 and 0.82 for predicting no change", "least_change_taken_as_resolved": "0.45 eV"}}}, "warnings": ["Nothing tests how far the two crystals would react in time, or whether this interface could be grown. Other faces, endings or oxygen contents can give very different values."], "caution": "Some of these results are doubtful; see the notes after them.", "substrate": {"formula": "C", "space_group": "P6_3/mmc", "lattice_lengths_A": [2.456, 2.456, 6.64], "face": "(0001)", "cells_in_the_ending": 1, "outer_planes_before_relaxing": "C₂, C₂ at 3.3 Å", "bare_work_function_eV": 4.31}, "film": {"formula": "MoTe2", "space_group": "P2_1/m", "lattice_lengths_A": [6.331, 3.497, 14.167], "face": "(001)", "cells_in_the_ending": 1, "outer_planes_before_relaxing": "Te, Te at 0.6 Å, Mo₂ at 2.1 Å", "on_the_relaxed_bare_face": "each element's outermost atom lies at a depth of 0.0 Å for Te and 2.0 Å for Mo", "note": "The lattice lengths are the unstrained crystal's, and the bare levels the strained film's.", "bare_work_function_eV": 4.67}, "fit": "4 cells of MoTe₂(001) on 17 of C(0001), with [100] along [5-4-10], in 88.8 Å² and 184 atoms; the film is strained by +3.2% and −2.8% in the plane and +0.4% along its normal", "values": {"work_of_separation_J_per_m2": 0.32, "shortest_distance_across_A": 3.57, "contact_potential_eV": 0.36}, "standard_errors": {"shortest_distance_across_A": 0.02}, "definitions": {"work_of_separation_J_per_m2": "The energy to part the interface into two relaxed slabs, with the film still strained.", "shortest_distance_across_A": "The shortest distance between an atom of the substrate and one of the film.", "contact_potential_eV": "The film's work function less the substrate's, on the bare faces that join.", "standard_errors": "Rough allowances for tied endings, a field in a slab, charge in r²SCAN's bands or a semimetal's gap on the k-mesh. They aren't statistical, and leave out the method's own error."}, "search": ["the learned potential PET-MAD, with D3's dispersion, relaxed 32 placings of 2 pairs of endings, and has a work of separation of 0.28 J/m² for this one", "C ends, before relaxing and in one cell of its face, in C₂, C₂ at 3.3 Å", "MoTe₂ ends, before relaxing and in one cell of its face, in Te, Te at 0.6 Å, Mo₂ at 2.1 Å"], "other_endings": ["in the same DFT with MoTe₂ ending in another arrangement of the same planes, which ranks 0.00 J/m² behind: contact potential +0.37 eV and work of separation 0.32 J/m², with a bare work function of 4.68 eV for MoTe₂ and Te–C nearest across (its joined cell's furthest atom, of Te, moved 0.26 Å)", "another pair of endings ties with the first, in this ranking or in the potential's alone, so its values could have come first"], "bonding": "shortest distance across 3.57 Å (Te–C, the film's atom first); contacts within 1.17 times their covalent radii and 0.7 Å of both atoms' shortest: none", "structure": {"cell_A": [[-1.228, 6.381, 0.0], [-13.508, -2.127, 0.0], [0.0, 0.0, 38.4]], "symbols": "C C C C C C C C C C C C C C C C C C C C C C C C C C C C C C C C C C C C C C C C C C C C C C C C C C C C C C C C C C C C C C C C C C C C C C C C C C C C C C C C C C C C C C C C C C C C C C C C C C C C C C C C C C C C C C C C C C C C C C C C C C C C C C C C C C C C C C C C Te Te Mo Mo Te Te Te Te Mo Mo Te Te Te Te Mo Mo Te Te Te Te Mo Mo Te Te Te Te Mo Mo Te Te Te Te Mo Mo Te Te Te Te Mo Mo Te Te Te Te Mo Mo Te Te", "substrate_atoms": 136, "positions_from_the_learned_potential_A": [[-12.3, -0.0, 6.8], [-12.3, 1.41, 6.8], [-12.29, -0.0, 10.3], [-11.06, 0.71, 10.3], [-12.26, 0.01, 13.78], [-12.26, 1.43, 13.79], [-12.25, 0.01, 17.2], [-11.02, 0.71, 17.21], [-13.53, 2.12, 6.8], [-13.53, 3.54, 6.8], [-13.51, 2.12, 10.3], [-12.29, 2.83, 10.3], [-13.49, 2.13, 13.78], [-13.49, 3.55, 13.78], [-13.48, 2.14, 17.22], [-12.25, 2.84, 17.23], [-9.84, -0.0, 6.8], [-9.84, 1.41, 6.8], [-9.83, -0.0, 10.3], [-8.6, 0.71, 10.3], [-9.81, 0.01, 13.78], [-9.8, 1.42, 13.78], [-9.79, 0.01, 17.21], [-8.56, 0.72, 17.22], [-11.07, 2.12, 6.8], [-11.07, 3.54, 6.8], [-11.06, 2.12, 10.3], [-9.83, 2.83, 10.3], [-11.03, 2.13, 13.78], [-11.03, 3.55, 13.78], [-11.02, 2.13, 17.23], [-9.8, 2.84, 17.24], [-12.3, 4.25, 6.8], [-11.07, -0.71, 6.8], [-12.29, 4.25, 10.3], [-9.83, -1.42, 10.3], [-12.26, 4.26, 13.78], [-11.03, -0.7, 13.78], [-12.25, 4.26, 17.23], [-9.79, -1.41, 17.23], [-7.39, -0.0, 6.8], [-7.39, 1.41, 6.8], [-7.37, -0.0, 10.3], [-6.15, 0.71, 10.3], [-7.35, 0.0, 13.78], [-7.35, 1.42, 13.78], [-7.34, 0.01, 17.21], [-6.11, 0.72, 17.2], [-8.62, 2.12, 6.8], [-8.62, 3.54, 6.8], [-8.6, 2.12, 10.3], [-7.37, 2.83, 10.3], [-8.58, 2.13, 13.78], [-8.58, 3.55, 13.79], [-8.57, 2.14, 17.24], [-7.34, 2.85, 17.23], [-9.84, 4.25, 6.8], [-8.62, -0.71, 6.8], [-9.83, 4.25, 10.3], [-8.6, 4.96, 10.3], [-9.8, 4.26, 13.78], [-8.58, -0.7, 13.79], [-9.79, 4.26, 17.24], [-8.57, 4.97, 17.23], [-4.93, -0.0, 6.8], [-4.93, 1.41, 6.8], [-4.92, -0.0, 10.3], [-3.69, 0.71, 10.3], [-4.89, 0.01, 13.78], [-4.89, 1.42, 13.78], [-4.88, 0.01, 17.2], [-3.65, 0.71, 17.19], [-6.16, 2.12, 6.8], [-6.16, 3.54, 6.8], [-6.15, 2.12, 10.3], [-4.92, 2.83, 10.3], [-6.12, 2.13, 13.78], [-6.12, 3.55, 13.78], [-6.12, 2.13, 17.2], [-4.88, 2.84, 17.2], [-7.39, 4.25, 6.8], [-6.16, -0.71, 6.8], [-7.37, 4.25, 10.3], [-6.15, 4.96, 10.3], [-7.35, 4.26, 13.78], [-6.12, -0.7, 13.78], [-7.34, 4.26, 17.23], [-6.11, 4.97, 17.22], [-2.48, -0.0, 6.8], [-2.48, 1.41, 6.8], [-2.46, -0.0, 10.3], [-1.23, 0.71, 10.3], [-2.44, 0.01, 13.77], [-2.44, 1.43, 13.77], [-2.43, 0.01, 17.22], [-1.2, 0.71, 17.23], [-3.7, 2.12, 6.8], [-3.7, 3.54, 6.8], [-3.69, 2.12, 10.3], [-2.46, 2.83, 10.3], [-3.67, 2.14, 13.78], [-3.67, 3.56, 13.78], [-3.66, 2.13, 17.19], [-2.43, 2.84, 17.2], [-4.93, 4.25, 6.8], [-4.93, 5.67, 6.8], [-4.92, 4.25, 10.3], [-3.69, 4.96, 10.3], [-4.9, 4.26, 13.77], [-4.89, 5.68, 13.78], [-4.88, 4.26, 17.22], [-3.66, 4.97, 17.22], [-1.25, 6.38, 6.8], [-13.53, -0.71, 6.8], [-1.23, 6.38, 10.3], [-12.29, -1.42, 10.3], [-13.49, -2.12, 13.78], [-13.49, -0.7, 13.78], [-13.47, -2.12, 17.23], [-12.25, -1.41, 17.23], [-1.25, 2.12, 6.8], [-1.25, 3.54, 6.8], [-1.23, 2.12, 10.3], [-13.51, 0.71, 10.3], [-1.21, 2.13, 13.78], [-1.21, 3.55, 13.78], [-1.2, 2.13, 17.21], [-13.48, 0.72, 17.2], [-2.48, 4.25, 6.8], [-2.48, 5.67, 6.8], [-2.46, 4.25, 10.3], [-1.23, 4.96, 10.3], [-2.44, 4.26, 13.78], [-2.43, 5.68, 13.78], [-2.43, 4.26, 17.21], [-1.2, 4.97, 17.23], [-14.22, 3.99, 31.6], [-1.79, 2.67, 31.02], [-2.29, 5.14, 29.65], [-13.34, -0.79, 29.46], [-13.83, 1.68, 28.12], [-1.41, 0.37, 27.51], [-1.93, 2.92, 24.67], [-14.34, 4.21, 24.06], [-13.85, 1.74, 22.71], [-1.57, 1.29, 22.55], [-2.31, 5.2, 21.14], [-13.5, 0.12, 20.6], [-10.84, 4.52, 31.6], [-11.92, 1.08, 31.02], [-12.42, 3.55, 29.65], [-9.96, -0.26, 29.46], [-10.45, 2.22, 28.12], [-11.54, -1.22, 27.51], [-12.06, 1.33, 24.67], [-10.97, 4.75, 24.07], [-10.47, 2.29, 22.72], [-11.7, -0.3, 22.55], [-12.44, 3.61, 21.15], [-10.13, 0.68, 20.6], [-7.46, 5.05, 31.6], [-8.54, 1.61, 31.02], [-9.04, 4.08, 29.65], [-6.58, 0.27, 29.46], [-7.08, 2.75, 28.12], [-8.17, -0.69, 27.51], [-8.68, 1.86, 24.68], [-7.59, 5.28, 24.06], [-7.1, 2.82, 22.72], [-8.33, 0.24, 22.55], [-9.06, 4.15, 21.15], [-6.75, 1.21, 20.59], [-4.09, 5.58, 31.6], [-5.17, 2.14, 31.02], [-5.67, 4.61, 29.65], [-3.21, 0.8, 29.46], [-3.7, 3.28, 28.12], [-4.79, -0.16, 27.51], [-5.3, 2.39, 24.67], [-4.22, 5.81, 24.06], [-3.72, 3.34, 22.71], [-4.95, 0.77, 22.54], [-5.69, 4.67, 21.15], [-3.36, 1.72, 20.6]], "relaxed_positions_A": [[-12.3, -0.0, 6.8], [-12.3, 1.41, 6.8], [-12.29, -0.0, 10.3], [-11.06, 0.71, 10.3], [-12.22, -0.04, 13.64], [-12.21, 1.37, 13.64], [-12.28, 0.01, 17.0], [-11.05, 0.72, 16.99], [-13.53, 2.12, 6.8], [-13.53, 3.54, 6.8], [-13.51, 2.12, 10.3], [-12.29, 2.83, 10.3], [-13.44, 2.08, 13.65], [-13.44, 3.5, 13.65], [-13.51, 2.14, 17.01], [-12.28, 2.85, 17.01], [-9.84, -0.0, 6.8], [-9.84, 1.41, 6.8], [-9.83, -0.0, 10.3], [-8.6, 0.71, 10.3], [-9.76, -0.04, 13.64], [-9.76, 1.38, 13.64], [-9.83, 0.01, 17.0], [-8.6, 0.72, 17.0], [-11.07, 2.12, 6.8], [-11.07, 3.54, 6.8], [-11.06, 2.12, 10.3], [-9.83, 2.83, 10.3], [-10.99, 2.08, 13.64], [-10.99, 3.5, 13.64], [-11.05, 2.14, 17.01], [-9.82, 2.85, 17.02], [-12.3, 4.25, 6.8], [-11.07, -0.71, 6.8], [-12.29, 4.25, 10.3], [-9.83, -1.42, 10.3], [-12.22, 4.21, 13.64], [-10.99, -0.75, 13.64], [-12.28, 4.27, 17.02], [-9.83, -1.41, 17.01], [-7.39, -0.0, 6.8], [-7.39, 1.41, 6.8], [-7.37, -0.0, 10.3], [-6.15, 0.71, 10.3], [-7.31, -0.05, 13.64], [-7.3, 1.37, 13.64], [-7.37, 0.01, 17.0], [-6.14, 0.72, 16.99], [-8.62, 2.12, 6.8], [-8.62, 3.54, 6.8], [-8.6, 2.12, 10.3], [-7.37, 2.83, 10.3], [-8.53, 2.08, 13.65], [-8.53, 3.5, 13.64], [-8.59, 2.15, 17.02], [-7.36, 2.85, 17.02], [-9.84, 4.25, 6.8], [-8.62, -0.71, 6.8], [-9.83, 4.25, 10.3], [-8.6, 4.96, 10.3], [-9.76, 4.21, 13.65], [-8.53, -0.75, 13.64], [-9.82, 4.27, 17.02], [-8.6, 4.98, 17.01], [-4.93, -0.0, 6.8], [-4.93, 1.41, 6.8], [-4.92, -0.0, 10.3], [-3.69, 0.71, 10.3], [-4.85, -0.04, 13.64], [-4.85, 1.37, 13.64], [-4.91, 0.01, 17.0], [-3.68, 0.72, 16.99], [-6.16, 2.12, 6.8], [-6.16, 3.54, 6.8], [-6.15, 2.12, 10.3], [-4.92, 2.83, 10.3], [-6.08, 2.08, 13.64], [-6.08, 3.5, 13.64], [-6.14, 2.14, 17.0], [-4.91, 2.85, 17.0], [-7.39, 4.25, 6.8], [-6.16, -0.71, 6.8], [-7.37, 4.25, 10.3], [-6.15, 4.96, 10.3], [-7.3, 4.21, 13.64], [-6.08, -0.75, 13.64], [-7.37, 4.27, 17.02], [-6.14, 4.97, 17.01], [-2.48, -0.0, 6.8], [-2.48, 1.41, 6.8], [-2.46, -0.0, 10.3], [-1.23, 0.71, 10.3], [-2.39, -0.05, 13.64], [-2.4, 1.37, 13.64], [-2.46, 0.01, 17.01], [-1.23, 0.72, 17.01], [-3.7, 2.12, 6.8], [-3.7, 3.54, 6.8], [-3.69, 2.12, 10.3], [-2.46, 2.83, 10.3], [-3.62, 2.09, 13.64], [-3.62, 3.5, 13.64], [-3.68, 2.14, 16.99], [-2.45, 2.84, 17.0], [-4.93, 4.25, 6.8], [-4.93, 5.67, 6.8], [-4.92, 4.25, 10.3], [-3.69, 4.96, 10.3], [-4.85, 4.21, 13.64], [-4.85, 5.63, 13.64], [-4.91, 4.26, 17.01], [-3.68, 4.97, 17.02], [-1.25, 6.38, 6.8], [-13.53, -0.71, 6.8], [-1.23, 6.38, 10.3], [-12.29, -1.42, 10.3], [-13.44, -2.17, 13.64], [-13.45, -0.75, 13.64], [-13.51, -2.12, 17.02], [-12.28, -1.41, 17.02], [-1.25, 2.12, 6.8], [-1.25, 3.54, 6.8], [-1.23, 2.12, 10.3], [-13.51, 0.71, 10.3], [-1.17, 2.08, 13.64], [-1.16, 3.5, 13.64], [-1.22, 2.14, 17.0], [-13.51, 0.72, 17.0], [-2.48, 4.25, 6.8], [-2.48, 5.67, 6.8], [-2.46, 4.25, 10.3], [-1.23, 4.96, 10.3], [-2.39, 4.21, 13.64], [-2.39, 5.63, 13.64], [-2.45, 4.26, 17.01], [-1.23, 4.97, 17.02], [-14.21, 3.94, 31.7], [-1.78, 2.63, 31.12], [-2.28, 5.1, 29.75], [-13.32, -0.84, 29.56], [-13.82, 1.64, 28.21], [-1.4, 0.33, 27.6], [-1.94, 2.95, 24.59], [-14.34, 4.22, 24.01], [-13.87, 1.76, 22.63], [-1.58, 1.3, 22.47], [-2.33, 5.22, 21.06], [-13.5, 0.11, 20.51], [-10.83, 4.48, 31.7], [-11.91, 1.03, 31.12], [-12.41, 3.5, 29.75], [-9.95, -0.31, 29.56], [-10.44, 2.17, 28.21], [-11.53, -1.27, 27.6], [-12.07, 1.36, 24.59], [-10.97, 4.75, 24.01], [-10.49, 2.29, 22.63], [-11.71, -0.3, 22.47], [-12.46, 3.62, 21.06], [-10.13, 0.65, 20.52], [-7.45, 5.01, 31.7], [-8.53, 1.57, 31.12], [-9.03, 4.04, 29.75], [-6.57, 0.23, 29.56], [-7.06, 2.7, 28.21], [-8.15, -0.73, 27.6], [-8.7, 1.89, 24.59], [-7.59, 5.28, 24.01], [-7.11, 2.82, 22.63], [-8.33, 0.24, 22.47], [-9.08, 4.15, 21.06], [-6.75, 1.18, 20.51], [-4.07, 5.54, 31.7], [-5.15, 2.1, 31.12], [-5.65, 4.57, 29.75], [-3.19, 0.76, 29.56], [-3.69, 3.24, 28.21], [-4.78, -0.2, 27.6], [-5.32, 2.42, 24.59], [-4.21, 5.82, 24.01], [-3.74, 3.35, 22.63], [-4.96, 0.77, 22.47], [-5.71, 4.68, 21.06], [-3.37, 1.7, 20.51]], "largest_force_eV_per_A": 0.177}, "notes_on_the_results": {"warnings": ["C has few states at its Fermi level, which its faces, strain or doping can therefore move, and it's calculated without spin–orbit coupling.", "MoTe₂ has few states at its Fermi level, which its faces, strain or doping can therefore move, and it's calculated without spin–orbit coupling."]}, "run_times": ["structure search with the learned potential PET-MAD and D3 (184 atoms): 911 s on 16 vCPUs (AMD EPYC).", "r²SCAN+rVV10 relaxation of a slab in our DFT code, 5 runs (48 to 184 atoms): 99 to 2,100 s each on 16 vCPUs (Intel Xeon).", "r²SCAN+rVV10 single point of a slab in our DFT code, 2 runs (184 atoms): 392 to 393 s each on 60 vCPUs (AMD EPYC, Intel Xeon).", "r²SCAN+rVV10 single point of a slab in our DFT code, 3 runs (48 to 136 atoms): 171 to 279 s each on 16 vCPUs (Intel Xeon)."]}